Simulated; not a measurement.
{"material": "amorphous SiO₂/largely crystalline HfO₂ with an oxide layer of 50% Ce and 50% Li", "family": "dipole layers between amorphous silica and largely crystalline hafnia", "design": {"dopant": "Li", "codopant": "Ce", "share": 50}, "added_cations_1e14_per_cm2": {"Ce": 3.63, "Li": 3.63}, "method": "Learned potentials made this structure. NEP89 quenched the two films, and PET-MAD relaxed them, and then, with every mass set to 25 u, melted the middle of the stack at 5000 K, held it at 3200 K for 4.5 ps, cooled it to 1400 K in 9 ps and then to 100 K, and relaxed it. r²SCAN at 500 eV (PAW, Γ point, dipole correction) then relaxed it for up to 12 steps, towards 0.12 eV/Å. Atoms tagged 0 stayed where the potentials put them, and those tagged 2 moved as one body. The undoped stacks' and crystalline oxides' values were calculated beforehand in the DFT code, with the same PAW files. A threshold shift is the vacuum step of a blank, which is the same stack with a layer of HfO₂, less this stack's.", "check_against_measurements": "This method missed its check: for six elements, differences between mean shifts were 0.32 V off, where 0.25 was allowed and predicting no change gives 0.44. That supports a large change's direction, and not its size. The other quantities are unchecked. No measured shift was compared for Ce. No measured shift was compared for Li.", "limits": "There is no silicon channel, gate metal or fixed charge, and the layer was put at the interface by hand. The potentials have no explicit long-range electrostatics. PET-MAD's energies favour large dipoles more than r²SCAN's do, so it probably exaggerates differences between layers. The slab's free faces can set its gap. The melt's height is fixed by an assumed volume for each oxide, which the added thickness mostly repeats.", "note": "This is one small glass. Its step scatters from glass to glass by 0.6 to 1.2 V, depending on the layer, so only the mean of many is a prediction. A state's shares are as the DFT code divides it among the atoms, and another division would give other shares.", "zero_of_the_shifts": "The blank only adds HfO₂ to HfO₂, which should shift nothing, yet its vacuum step lies 0.26 ± 0.05 V from that of the stack with no layer, for an unknown cause. So the zero of these shifts is unsure by about that much, and those from the blank were mostly more negative than the measured ones.", "threshold_shift_of_all_cells_V": {"mean": -0.729, "standard_error": 0.064, "cells": 121, "mean_from_the_stack_with_no_layer": -0.467}, "r2SCAN": {"vacuum_step_hafnia_less_silica_eV": -0.566, "slab_gap_eV": 1.737, "highest_filled_state_shares": {"O": 0.93, "Si": 0.0, "Hf": 0.03, "Li": 0.01, "Ce": 0.03}, "lowest_empty_state_shares": {"O": 0.03, "Si": 0.0, "Hf": 0.0, "Li": 0.0, "Ce": 0.96}, "threshold_shift_V": -0.488, "largest_force_left_eV_per_angstrom": 0.894, "dopants": {"Ce": {"effective_coordination_number": 4.19, "oxygen_bond_angstrom": 2.182, "share_of_its_oxygens_on_Si": 0.38, "share_of_its_oxygens_on_Hf": 0.62}, "Li": {"effective_coordination_number": 3.06, "oxygen_bond_angstrom": 1.962, "share_of_its_oxygens_on_Si": 0.15, "share_of_its_oxygens_on_Hf": 0.85}}, "Si_O_Si_bridges": 44, "oxygens_on_one_Si": 8, "O_O_bonds": 0}, "structure_from_the_learned_potentials": {"cell_angstrom": [10.5, 10.5, 29.0], "elements": "O Si O O O Si Si Si Si O O Si O O Si O O Si O O O Si O O O O O Si Si Si O O O O O Si O Si O Si O O O Si Si O O O Si Si O O Si O Si O O O O O O Si O O Si O O O O O O Si Hf O O Hf O Hf O Hf O O Hf O Hf O O O O O Hf Hf Hf O O Hf O O O Hf O Hf O Hf O O O O Hf Hf Hf Hf O Hf O O O Hf O O O O O Hf O Hf O O O O Hf O O O O Hf O O O O O Hf O O Li O Ce O O Li O O O Li Ce O Li Ce O O O Ce", "tags": "000101101000011110101101111000110100010111000001100111101000011001010111222211211122221111112221221122221111221112222112212122111112211121222211111111111111111111", "positions_angstrom": [[9.705, 2.914, 5.549], [5.353, 4.503, 6.96], [2.316, 9.972, 6.074], [6.594, 4.138, 11.117], [0.91, 6.389, 7.89], [9.87, 6.279, 11.974], [5.08, 0.439, 12.051], [0.956, 6.766, 6.29], [3.387, 7.508, 13.66], [6.154, 0.969, 8.155], [7.594, 1.298, 5.987], [10.492, 2.656, 8.699], [0.578, 3.699, 7.604], [7.632, 8.697, 10.696], [5.514, 3.3, 12.031], [1.588, 7.058, 10.355], [1.722, 9.65, 10.544], [9.18, 1.547, 6.326], [4.596, 6.52, 13.318], [6.654, 5.392, 6.58], [1.854, 2.801, 11.232], [1.56, 8.273, 11.406], [1.204, 1.643, 9.077], [0.632, 10.495, 13.144], [7.713, 8.008, 13.3], [5.034, 10.306, 10.508], [0.416, 4.944, 11.96], [7.882, 5.614, 7.586], [3.874, 9.891, 6.61], [2.011, 6.292, 9.075], [1.98, 6.964, 14.301], [6.385, 6.428, 10.165], [5.508, 2.968, 6.443], [2.868, 8.271, 12.312], [10.183, 0.298, 5.976], [0.75, 9.684, 6.539], [4.953, 0.424, 5.908], [7.778, 7.273, 9.903], [9.308, 1.839, 7.924], [3.109, 3.307, 10.233], [10.059, 0.323, 10.555], [4.133, 3.841, 11.38], [0.666, 5.363, 5.467], [6.073, 1.426, 6.59], [3.725, 6.947, 6.773], [9.153, 5.271, 6.741], [5.13, 4.514, 8.581], [2.426, 4.668, 9.5], [0.341, 3.386, 11.43], [10.303, 4.247, 6.283], [4.221, 5.457, 6.315], [10.029, 3.427, 10.023], [0.837, 0.08, 9.547], [8.535, 10.473, 12.627], [6.343, 4.848, 9.684], [3.804, 10.355, 8.174], [10.082, 2.268, 12.362], [2.442, 7.147, 5.837], [4.506, 8.368, 6.536], [0.769, 9.697, 8.172], [0.193, 8.203, 6.073], [7.503, 9.224, 12.286], [6.054, 9.819, 12.703], [7.91, 7.113, 8.236], [4.909, 0.551, 9.124], [3.802, 8.667, 14.69], [7.689, 4.542, 8.807], [3.972, 2.057, 9.529], [3.37, 6.848, 8.369], [3.837, 0.842, 12.922], [9.05, 6.495, 10.573], [9.984, 0.61, 12.188], [0.996, 6.598, 23.094], [0.988, 2.596, 21.526], [0.996, 5.121, 21.71], [4.494, 1.344, 23.107], [8.941, 5.74, 13.164], [2.493, 10.238, 18.17], [2.746, 5.448, 23.526], [1.134, 2.506, 19.434], [4.382, 3.818, 17.694], [2.164, 3.124, 14.238], [6.243, 4.008, 22.0], [6.246, 0.196, 23.533], [0.992, 1.341, 23.106], [7.992, 10.375, 21.712], [3.024, 1.404, 19.17], [2.708, 3.872, 19.864], [2.671, 9.021, 19.851], [8.554, 0.928, 18.768], [8.05, 7.82, 15.97], [4.599, 2.696, 19.352], [7.994, 6.597, 23.097], [4.49, 7.845, 21.519], [0.994, 10.376, 21.705], [9.692, 4.946, 18.005], [2.743, 2.638, 23.481], [7.989, 2.598, 21.521], [0.972, 8.836, 17.729], [9.682, 10.072, 18.012], [6.246, 7.887, 23.474], [7.993, 1.346, 23.105], [4.495, 10.372, 21.718], [2.744, 4.006, 22.005], [9.789, 3.523, 19.798], [0.935, 6.166, 17.789], [6.058, 1.503, 18.939], [9.708, 6.348, 19.65], [6.244, 9.259, 22.002], [9.743, 9.262, 21.991], [4.78, 9.9, 15.85], [2.642, 4.974, 17.978], [7.99, 8.889, 17.821], [4.494, 6.592, 23.102], [2.738, 7.89, 23.472], [9.736, 2.642, 23.483], [7.99, 7.847, 21.512], [0.953, 7.51, 19.327], [7.977, 3.864, 17.892], [9.745, 5.452, 23.524], [4.493, 5.121, 21.711], [9.912, 4.648, 15.948], [9.744, 7.893, 23.462], [4.64, 7.923, 19.383], [4.49, 2.594, 21.521], [2.742, 9.258, 21.997], [5.623, 3.791, 13.567], [2.82, 4.948, 15.974], [6.105, 6.655, 18.969], [6.31, 9.016, 19.941], [7.957, 7.521, 19.327], [9.745, 0.198, 23.522], [6.244, 5.446, 23.525], [9.795, 8.917, 19.789], [4.989, 1.368, 15.756], [7.774, 2.617, 19.366], [2.739, 0.196, 23.525], [9.948, 7.664, 15.282], [7.993, 5.125, 21.709], [0.996, 7.847, 21.508], [6.241, 2.638, 23.476], [9.742, 4.01, 22.006], [6.19, 3.892, 19.945], [0.194, 7.726, 12.202], [6.381, 4.977, 18.098], [3.049, 6.613, 19.102], [0.91, 5.066, 14.798], [4.405, 9.261, 17.777], [6.686, 9.376, 15.62], [2.132, 1.482, 12.975], [9.646, 10.207, 15.975], [8.417, 6.508, 17.515], [0.724, 0.804, 18.514], [6.815, 10.349, 18.699], [0.895, 9.153, 15.106], [5.985, 1.786, 11.808], [7.996, 0.152, 14.988], [6.69, 5.975, 13.405], [1.052, 3.65, 17.845], [2.554, 10.455, 16.185], [6.838, 6.334, 15.363], [3.96, 3.082, 15.204]]}, "structure_after_r2SCAN": {"cell_angstrom": [10.5, 10.5, 29.0], "elements": "O Si O O O Si Si Si Si O O Si O O Si O O Si O O O Si O O O O O Si Si Si O O O O O Si O Si O Si O O O Si Si O O O Si Si O O Si O Si O O O O O O Si O O Si O O O O O O Si Hf O O Hf O Hf O Hf O O Hf O Hf O O O O O Hf Hf Hf O O Hf O O O Hf O Hf O Hf O O O O Hf Hf Hf Hf O Hf O O O Hf O O O O O Hf O Hf O O O O Hf O O O O Hf O O O O O Hf O O Li O Ce O O Li O O O Li Ce O Li Ce O O O Ce", "tags": "000101101000011110101101111000110100010111000001100111101000011001010111222211211122221111112221221122221111221112222112212122111112211121222211111111111111111111", "positions_angstrom": [[9.705, 2.914, 5.549], [5.353, 4.503, 6.96], [2.316, 9.972, 6.074], [6.584, 3.887, 10.966], [0.91, 6.389, 7.89], [9.841, 6.239, 11.851], [5.143, 0.236, 12.121], [0.956, 6.766, 6.29], [3.399, 7.264, 13.486], [6.154, 0.969, 8.155], [7.594, 1.298, 5.987], [10.492, 2.656, 8.699], [0.578, 3.699, 7.604], [7.861, 8.58, 10.729], [5.56, 3.23, 12.03], [1.703, 7.03, 10.413], [1.715, 9.632, 10.515], [9.18, 1.547, 6.326], [4.293, 6.172, 12.723], [6.654, 5.392, 6.58], [1.857, 2.81, 11.222], [1.538, 8.284, 11.412], [1.204, 1.643, 9.077], [0.683, 10.454, 13.02], [7.987, 8.133, 13.394], [4.917, 10.309, 10.533], [0.372, 4.914, 12.062], [7.882, 5.614, 7.586], [3.874, 9.891, 6.61], [2.011, 6.292, 9.075], [2.004, 6.818, 14.198], [6.553, 6.334, 10.289], [5.508, 2.968, 6.443], [2.754, 8.393, 12.449], [10.183, 0.298, 5.976], [0.75, 9.684, 6.539], [4.953, 0.424, 5.908], [7.936, 7.182, 9.892], [9.308, 1.839, 7.924], [3.124, 3.3, 10.253], [10.054, 0.348, 10.513], [4.132, 3.716, 11.46], [0.666, 5.363, 5.467], [6.073, 1.426, 6.59], [3.725, 6.947, 6.773], [9.153, 5.271, 6.741], [5.13, 4.514, 8.581], [2.456, 4.667, 9.511], [0.355, 3.38, 11.443], [10.303, 4.247, 6.283], [4.221, 5.457, 6.315], [10.049, 3.434, 10.03], [0.843, 0.084, 9.535], [8.56, 10.571, 12.57], [6.357, 4.794, 9.679], [3.804, 10.355, 8.174], [10.093, 2.282, 12.376], [2.442, 7.147, 5.837], [4.506, 8.368, 6.536], [0.769, 9.697, 8.172], [0.193, 8.203, 6.073], [7.716, 9.212, 12.266], [6.179, 9.569, 12.518], [7.91, 7.113, 8.236], [4.909, 0.551, 9.124], [4.391, 8.018, 14.504], [7.689, 4.542, 8.807], [3.987, 2.058, 9.515], [3.37, 6.848, 8.369], [4.106, 0.335, 13.358], [9.353, 6.464, 10.283], [10.037, 0.648, 12.144], [1.015, 6.586, 22.718], [1.007, 2.584, 21.15], [1.015, 5.109, 21.334], [4.513, 1.332, 22.731], [8.57, 5.781, 12.677], [2.501, 10.154, 17.698], [2.764, 5.435, 23.15], [1.163, 2.467, 18.978], [4.518, 3.863, 17.479], [2.36, 3.012, 14.346], [6.262, 3.995, 21.624], [6.265, 0.184, 23.157], [1.011, 1.329, 22.73], [8.011, 10.362, 21.336], [3.039, 1.38, 18.623], [2.733, 3.808, 19.516], [2.685, 9.081, 19.445], [8.549, 1.057, 17.984], [8.075, 7.945, 15.655], [4.639, 2.576, 19.052], [8.013, 6.585, 22.721], [4.51, 7.833, 21.143], [1.013, 10.364, 21.329], [9.605, 4.965, 17.65], [2.762, 2.626, 23.105], [8.008, 2.585, 21.145], [0.942, 8.75, 17.371], [9.661, 10.022, 17.671], [6.265, 7.875, 23.098], [8.012, 1.334, 22.729], [4.514, 10.36, 21.342], [2.763, 3.994, 21.629], [9.835, 3.502, 19.36], [0.962, 6.055, 17.453], [6.113, 1.398, 18.748], [9.703, 6.363, 19.308], [6.263, 9.247, 21.626], [9.762, 9.25, 21.615], [4.7, 9.853, 15.295], [2.733, 4.991, 17.772], [7.924, 8.885, 17.545], [4.514, 6.58, 22.726], [2.757, 7.878, 23.096], [9.755, 2.63, 23.107], [8.009, 7.835, 21.136], [0.935, 7.475, 18.983], [7.897, 3.896, 17.581], [9.764, 5.44, 23.148], [4.512, 5.109, 21.335], [9.819, 4.499, 15.653], [9.763, 7.88, 23.086], [4.636, 7.982, 19.0], [4.51, 2.581, 21.145], [2.762, 9.246, 21.621], [5.827, 3.863, 13.488], [3.123, 5.086, 15.781], [6.056, 6.643, 18.655], [6.291, 9.02, 19.564], [7.895, 7.506, 18.995], [9.764, 0.186, 23.146], [6.263, 5.434, 23.149], [9.798, 8.958, 19.444], [4.716, 1.368, 15.891], [7.803, 2.573, 19.001], [2.758, 0.183, 23.149], [9.97, 7.269, 15.086], [8.012, 5.112, 21.333], [1.015, 7.834, 21.132], [6.26, 2.626, 23.1], [9.761, 3.997, 21.63], [6.209, 3.841, 19.592], [0.149, 7.7, 12.17], [6.295, 4.935, 17.879], [2.994, 6.642, 18.874], [1.106, 4.774, 14.862], [4.394, 9.243, 17.346], [6.644, 9.576, 15.375], [2.284, 1.123, 13.513], [9.462, 9.768, 15.615], [8.393, 6.523, 17.195], [0.733, 0.768, 18.035], [6.669, 10.282, 18.068], [0.803, 8.764, 14.799], [5.887, 1.664, 11.988], [8.009, 0.262, 14.878], [6.468, 6.179, 13.219], [1.247, 3.582, 17.368], [2.491, 10.033, 15.635], [6.729, 6.503, 15.14], [4.291, 3.266, 15.203]]}, "run_times": ["melt and quench of 2 cells with the learned potential PET-MAD, 64 runs (162 atoms): 2,129 to 5,358 s each on 4 vCPUs (AMD EPYC, Intel Xeon).", "r²SCAN relaxation, 128 runs (162 atoms): 332 to 5,263 s each on 16 vCPUs (AMD EPYC, Intel Xeon).", "HSE06 single point, 4 runs (162 atoms): 456 to 1,578 s each on 16 vCPUs (AMD EPYC, Intel Xeon)."]}